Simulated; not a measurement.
{"formula": "YIr4Ge6", "space_group": "I-42m", "property": "plasma frequency and Fermi velocity", "method": {"name": "r²SCAN", "program": "The DFT code and BoltzTraP2 26.3.1", "known_error": "In our tests on 28 metals, its plasma frequencies missed the measured ones by 13% in the median and were mostly too high, most of all in the magnets Fe and FeSn, at 1.7 and 2.6 times the measured."}, "notes": ["BoltzTraP2 interpolated the bands from 244 irreducible k-points. The sums over the Fermi surface are at 300 K, without spin–orbit coupling. The plasma frequency is Drude's, unscreened. All electrons are taken to have one mean free path λ, which isn't calculated. Correlations that make electrons heavier are left out."], "values": {"plasma_frequency_eV": 2.87, "rms_fermi_velocity_1e5_m_per_s": 5.31, "resistivity_times_mean_free_path_1e-16_ohm_m2": 32.8, "lowest_plasma_frequency_eV": 0.87, "highest_plasma_frequency_eV": 3.47, "resistivity_times_mean_free_path_along_best_axis_1e-16_ohm_m2": 22.7, "resistivity_times_mean_free_path_along_worst_axis_1e-16_ohm_m2": 322}, "structure": {"cell": {"a": 6.606, "c": 8.952}, "sites": [["Y", "2a", 0, 0, 0], ["Ir", "8i", 0.1868, 0.1868, 0.4152], ["Ge", "4c", 0, 0.5, 0], ["Ge", "8i", 0.1648, 0.1648, 0.6968]], "relaxed_in": "r²SCAN", "starting_structure": "a calculated one from the Alexandria database"}, "ground_state": {"method": "r²SCAN", "program": "dft", "energy_above_hull_meV_per_atom": 16, "magnetic_order": "none"}, "notes_on_the_results": {"notes": ["The plasma frequency is 3.47 eV in the ab plane and 0.87 along c, with a root mean square of 2.87. On their own k-mesh, these sums have 0.20 states per eV and atom at the Fermi level.", "The resistivity times λ is 22.7 × 10⁻¹⁶ Ω m² in the ab plane and 322 along c, with a harmonic mean of 32.8."]}, "run_times": {"this_property": ["r²SCAN single point with band energies (11 atoms, 6×6×6 k-mesh, bands at 40 k-points): 18 s on 4 vCPUs (AMD EPYC).", "r²SCAN single point with band energies, 4 runs (11 atoms, 6×6×6 k-mesh): from 13 s (bands at 102 k-points) to 31 s (bands at 320 k-points) on 16 vCPUs (AMD EPYC), summing to 93 s.", "BoltzTraP2, band interpolation and Boltzmann transport, 3 runs (11 atoms, 3 bands): from 4 s (40 irreducible k-points) to 5 s (102 irreducible k-points) on 4 vCPUs (AMD EPYC), summing to 13 s.", "Together these used 27 vCPU-minutes."]}}